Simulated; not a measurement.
{"formula": "LaCuHf2N4", "space_group": "Cmcm", "property": "point defect", "of": {"defect": "N vacancy", "site": ["N", "4c", 0, 0.4417, 0.25]}, "method": {"name": "HSE06 supercell at one k-point, with the atoms held where r²SCAN left them after a search in PBEsol, and corrected for its size", "program": "VASP 6.6.1, with our DFT code for the band gap and the permittivities, and pydefect 0.10.1 for the correction", "known_error": "Seven anion vacancies' levels were 0.5 eV from measured ones on average."}, "notes": ["A shallow level's depth isn't the hybrid's own, since the model takes its mass and permittivity from the study in r²SCAN."], "caution": "Some of these results are doubtful; see the notes after them.", "values": {"host_band_gap_eV": 1.01, "stable_charges": [2, 1, 0], "further_charges_may_be_stable": true, "transition_levels": [{"charges": "+2/+1", "above_valence_band_eV": 0.17, "below_conduction_band_eV": 0.84}, {"charges": "+1/0", "above_valence_band_eV": 1.01, "below_conduction_band_eV": 0.0, "kind": "shallow donor"}]}, "structure": {"cell": {"a": 3.302, "b": 10.955, "c": 11.208}, "sites": [["La", "4c", 0, 0.1028, 0.25], ["Cu", "4c", 0, 0.8375, 0.25], ["Hf", "8f", 0, 0.3657, 0.0556], ["N", "4a", 0, 0, 0], ["N", "4c", 0, 0.4417, 0.25], ["N", "8f", 0, 0.2634, 0.6051]], "relaxed_in": "r²SCAN", "starting_structure": "a calculated one from the Alexandria database"}, "ground_state": {"method": "r²SCAN", "program": "our DFT code", "energy_above_hull_meV_per_atom": 38, "magnetic_order": "none"}, "notes_on_the_results": {"notes": ["Charges from +3 to +1 were calculated, in a supercell of 80 atoms whose images lie 9.9 Å apart. There, at one mean-value k-point, away from Γ, VASP relaxed eight defect structures with PBEsol, and then, with r²SCAN, the best at each charge that the defect held. A relaxation stops, often at its first step in the second functional, once it is predicted to gain under 4 meV more in the first or 8 meV in the second, and that gain is counted. One that runs out of steps may have up to 50 meV left. The size correction (after Kumagai and Oba) uses a static permittivity of 37 to 90 by axis, from our DFT code's perturbation theory with r²SCAN. That functional gives this crystal a direct gap of only 0.50 eV, so the permittivity is a rough one, from a coarse k-mesh that avoids the points of high symmetry. Of three sites it is on the one that is lowest at a charge of +3, by 0.56 and 1.18 eV in PBEsol. Its other charges were started only there, and on another site its levels may differ.", "VASP then ran HSE06 on two of the defect's structures and on the perfect cell, with the atoms held. Those are the states that were stable in r²SCAN or might become so, and the hybrid hasn't tested any other charge. The valence-band top is the perfect cell's highest level, moved by r²SCAN's step from its k-point to the true top, and the gap of 1.0 eV is HSE06's by our DFT code. These values leave out spin–orbit coupling, which hardly changes the ground state's gap.", "As the Fermi level rises through the gap, the defect's charge goes from +2 to +1, then 0. (+2/+1) lies 0.17 eV above the valence-band top and 0.84 eV below the conduction-band bottom. (+1/0) is shallow: no supercell had that charge, and a hydrogen-like model with a calculated band mass of 0.78 free-electron masses binds it by under 0.01 eV. No negative state was found to be stable in the gap.", "Counting from the valence-band top, the study from r²SCAN's energies, in the same gap, has (+1/0) shallow, under 0.01 eV from the conduction-band bottom by a hydrogen-like model.", "At a charge of +2, with one unpaired electron and 54% of the atoms' spin on two Cu, two La, two Hf and two N, its 2 nearest Cu (at first 2.01 Å away) move about 0.2 Å inwards, its 2 nearest Hf (at first 2.33 Å away) move about 0.2 Å outwards, and its 2 nearest La (at first 2.42 Å away) move about 0.1 Å outwards. At a charge of +1, its 2 nearest Cu (at first 2.01 Å away) move about 0.4 Å inwards, its 2 nearest Hf (at first 2.33 Å away) move about 0.15 Å outwards, and its 2 nearest La (at first 2.42 Å away) move about 0.05 Å outwards.", "No run was made at a charge of 0, so a deeper state there isn't ruled out. No run was made at a negative charge, since the search stops where PBEsol shows no level of the defect's own for more electrons, so such a state isn't ruled out. That near the valence-band top, and at so high a charge, (+2/+1) may not lie in the gap at all, given the error of the correction for the cell's size.", "The remaining notes are on the crystal's structure and ground state.", "In r²SCAN, a gap as narrow as this crystal's is often half the real one, or less."]}, "run_times": {"this_property": ["Our DFT code, r²SCAN single point (16 atoms, 48 k-points): 12 s on 4 vCPUs (AMD EPYC).", "Our DFT code, HSE06 single point with band energies (16 atoms, 96 k-points, bands at 2 k-points): 3.9 min on 16 vCPUs (AMD EPYC).", "Our DFT code, r²SCAN single point with band energies (16 atoms, 96 k-points, bands at 4 k-points): 17 s on 4 vCPUs (AMD EPYC).", "Our DFT code, r²SCAN DFPT permittivity and Born charges with their ground state (16 atoms, 40 k-points): 3.6 min on 16 vCPUs (AMD EPYC).", "Our DFT code, r²SCAN DFPT Γ-point phonons with their ground state (16 atoms, 40 k-points): 23 min on 16 vCPUs (AMD EPYC).", "pydefect, finite-size charge corrections, 13 runs: 2 to 3 s each on 4 vCPUs, summing to 31 s.", "Its runs, timed or not, include those on the perfect crystal, and the semilocal search for the defect's structures."]}}